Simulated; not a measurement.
{"formula": "Zn4Ta2O9", "space_group": "P-3c1", "property": "spin–orbit splittings at the band edges", "method": {"name": "r²SCAN with spin–orbit coupling", "program": "dft", "known_error": "In our tests on 11 semiconductors with no atom heavier than tellurium, r²SCAN's split-off energies were typically 5% under the measured ones (in Carrier and Wei, arXiv:cond-mat/0403409), while its gaps are usually too narrow, and its spin splittings have had only one test against measurement (Sakano et al., arXiv:1205.3005)."}, "notes": ["The bands, and so the gap, were made self-consistent with spin–orbit coupling, with no atom moved.", "The crystal has an inversion, which with time reversal keeps every level twofold, so no band's spins are split.", "The remaining notes are on the crystal's structure and ground state.", "In a wide-gap oxide of Ti, V, Nb, Ta, Mo or W, the gap in r²SCAN is typically 0 to 15% below the measured edge of absorption, by our tests."], "values": {"r²SCAN_gap_without_the_coupling_eV": 3.56, "r²SCAN_gap_with_the_coupling_eV": 3.56, "valence_top_at": "K", "conduction_bottom_at": "Γ", "valence_spin_splitting_meV": 0, "valence_spin_splitting_coefficient_α_eV_Å": 0, "conduction_spin_splitting_meV": 0, "conduction_spin_splitting_coefficient_α_eV_Å": 0}, "structure": {"cell": {"a": 5.172, "c": 14.151}, "sites": [["Zn", "4d", "1/3", "2/3", 0.0159], ["Zn", "4d", "1/3", "2/3", 0.3011], ["Ta", "4c", 0, 0, 0.1408], ["O", "6f", 0.2859, 0, 0.25], ["O", "12g", 0.022, 0.3415, 0.9158]], "relaxed_in": "r²SCAN", "starting_structure": "a calculated one from the Materials Project"}, "ground_state": {"method": "r²SCAN", "program": "dft", "energy_above_hull_meV_per_atom": 31, "magnetic_order": "none"}, "notes_on_the_results": {"notes": ["Without the coupling, neither edge is a threefold level that lies clear of the other bands, so no split-off energy is given."]}, "run_times": {"this_property": ["r²SCAN+SOC single point with band energies (30 atoms, 36 k-points, with a search for the band edges over many further k-points): 23 s on 16 vCPUs (AMD EPYC)."]}}